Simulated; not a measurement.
{"formula": "CoPt3", "space_group": "Pmmm", "property": "electric field gradients and quadrupole couplings", "method": {"name": "r²SCAN", "program": "dft", "known_error": "These runs use the DFT code's usual PAW data, as the ground state did."}, "notes": ["The gradients are for atoms at rest. Vzz is the tensor's principal value of largest size. A coupling is the size of eQVzz/h, for the isotope's tabulated quadrupole moment Q (Stone, IAEA, INDC(NDS)-0833, 2021). A site's number counts its element's sites in the structure's order.", "Spin–orbit coupling is left out, which can move the gradients at and beside Pt. In our tests it moved some heavy elements' by next to nothing, and Bi's in Bi₂Se₃ by over half.", "The gradients are those of the magnetic state, whose order, uneven filling of the orbitals or slight distortion can give a site a gradient or an asymmetry that the structure's symmetry forbids. Where it makes a site's atoms differ, the largest is given. An NQR line leaves out the hyperfine field of that order, which would split it.", "The remaining notes are on the crystal's structure and ground state.", "r²SCAN puts the magnetic metals Cr, Fe and Co too low in energy beside many of their compounds, so one that has been made can seem unstable, most of all where that element is among its competing phases.", "r²SCAN can give a metal moments that are too large, or that the real one lacks, and can choose the wrong order."], "caution": "Some of these results are doubtful; see the notes after them.", "structure": {"cell": {"a": 2.719, "b": 3.862, "c": 5.502}, "sites": [["Co", "1a", 0, 0, 0], ["Pt", "1c", 0, 0, 0.5], ["Pt", "2t", 0.5, 0.5, 0.2396]], "relaxed_in": "r²SCAN", "starting_structure": "a calculated one from the Alexandria database"}, "values": {"sites": {"Co": {"Vzz_1e21_V_per_m2": -5.77, "asymmetry": 0.06, "isotope": "59Co", "quadrupole_coupling_size_MHz": 58.6, "highest_NQR_line_MHz": 12.6}, "Pt1": {"Vzz_1e21_V_per_m2": 3.03, "asymmetry": 0.04, "Vzz_axis": "along c (towards a neighbouring Co)"}, "Pt2": {"Vzz_1e21_V_per_m2": -0.77, "asymmetry": 0.99}}}, "ground_state": {"method": "r²SCAN", "program": "dft", "energy_above_hull_meV_per_atom": 54, "magnetic_order": "ferromagnetic"}, "notes_on_the_results": {"notes": ["By Löwdin's projections in the DFT code, Pt1's d orbitals hold 9.00 electrons, and dxy + dx²−y² − (dxz + dyz)/2 − dz² is −0.05, with z along the axis of Vzz; Pt2's d orbitals hold 8.99 electrons, and dxy + dx²−y² − (dxz + dyz)/2 − dz² is +0.02, with z along the axis of Vzz. These counts move charge from anions to cations, so they compare only between sites with like neighbours, and to about 0.03 electron. A positive imbalance makes Vzz more positive, but uneven p orbitals, which aren't counted, often outweigh it.", "The gradient at Pt1 and Pt2 is what is left of large parts that cancel.", "At Co, a coarser mesh of k-points may change the gradient by up to a quarter, or by 0.04 × 10²¹ V/m² where it is small.", "We haven't compared a gradient at Pt1 and Pt2 with measurement, so the known error doesn't cover it.", "Where the asymmetry is near 1, Vzz's sign and axis say little.", "The remaining notes are on the crystal's structure and ground state.", "The crystal lies 54 meV per atom above another structure of this formula, a measured one (COD 1524398) in space group Pm-3m."]}, "run_times": {"this_property": ["r²SCAN single point with electric field gradients (4 atoms, 17,052 k-points, spin-polarised): 74 s on 16 vCPUs (Intel Xeon).", "r²SCAN single point with electric field gradients on a coarser k-mesh as a check (4 atoms, 6,776 k-points, spin-polarised): 66 s on 16 vCPUs (Intel Xeon).", "r²SCAN single point (4 atoms, 3,456 k-points, spin-polarised): 26 s on 16 vCPUs (AMD EPYC).", "Together these used 44 vCPU-minutes."]}}